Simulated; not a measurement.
{"formula": "Pd3Cu2Al", "space_group": "Cmmm", "property": "orbital make-up of the electronic states", "method": {"name": "r²SCAN, with Löwdin's projections of the states", "program": "our DFT code", "known_error": "In our tests on 61 crystals, our DFT code and VASP agreed within 0.05 eV on a centre and 1 point on a share nine times in ten, but another choice of orbitals often changes a share by 10 to 60% of itself, and typically moves a centre by 0.1 eV, or by 0.3 for an early metal's d and 0.7 for a metal's p."}, "notes": ["Our DFT code projects the states on free atoms' orbitals, made orthogonal by Löwdin's method, and our own script averages over energy, so counts and shares are approximate.", "A shell's centre is the mean energy of the middle 80% of its filled states, over all its element's atoms, and its marks are the means around their 10% and 90% points. Its count includes its share of the bonds, so a formally empty shell has one too.", "Energies are from the Fermi level, and states are counted down to −12 eV, or −17 for Al 3p. A shell may have gaps between its marks, so its centre is a mean and needn't be a level. Weight in a distant band can pull a mark far out, and the centre too.", "Densities of states are of both spins, and are converged to about 5%, except beside narrow peaks and in dips. Those at the Fermi level are averaged over about 0.1 eV, so beside a steep edge they take in its tail.", "The rest of the states lies in shells that aren't named, such as most elements' outer s, or in no orbital, as between the atoms. Most metals' empty p shells aren't projected on, so their neighbours' counts and shares take in part of that weight."], "structure": {"cell": {"a": 4.273, "b": 12.813, "c": 5.882}, "sites": [["Pd", "4k", 0, 0, 0.2498], ["Pd", "8n", 0, 0.3308, 0.2542], ["Cu", "2b", 0.5, 0, 0], ["Cu", "2c", 0.5, 0, 0.5], ["Cu", "4i", 0, 0.166, 0], ["Al", "4j", 0, 0.1621, 0.5]], "relaxed_in": "r²SCAN", "starting_structure": "a calculated one from the Alexandria database"}, "values": {"filled_shells": {"Pd 4d": {"electrons_per_atom": 9.4, "centre_eV": -3.45, "lower_mark_eV": -5.3, "upper_mark_eV": -1.4}, "Cu 3d": {"electrons_per_atom": 9.8, "centre_eV": -2.39, "lower_mark_eV": -4.2, "upper_mark_eV": -1.3}, "Al 3p": {"electrons_per_atom": 2.2, "centre_eV": -4.25, "lower_mark_eV": -6.9, "upper_mark_eV": -0.8}}, "states_at_the_fermi_level_per_eV_per_atom": 0.28, "mean_states_per_eV_per_atom_in_ranges_from_the_fermi_level": {"−1.5 to 0 eV": 0.84, "−0.3 to 0 eV": 0.26, "0 to 0.3 eV": 0.28, "0 to 1.5 eV": 0.3}, "shares_at_the_fermi_level_percent": {"Pd 4d": 36, "Al 3p": 24, "Cu 3d": 14, "the rest": 27}, "states_at_the_fermi_level_per_eV_per_atom_of_its_element": {"Pd 4d": 0.2, "Cu 3d": 0.11, "Al 3p": 0.39}}, "ground_state": {"method": "r²SCAN", "program": "our DFT code", "energy_above_hull_meV_per_atom": 8, "magnetic_order": "none"}, "notes_on_the_results": {"notes": ["Within 1.5 eV of the Fermi level the density of states, per eV and atom and averaged over about 0.1 eV, is highest (2.60) at −1.35 eV. It stays above half of that from −2.33 to −1.12 eV, which reaches beyond those 1.5 eV. Within 1.5 eV of the Fermi level it is lowest (0.19) at −0.35 eV."]}, "run_times": {"this_property": ["Our DFT code, r²SCAN single point with density of states (12 atoms, 486 k-points, 2,816-point k-mesh for the density of states): 47 s on 16 vCPUs (AMD EPYC)."]}}